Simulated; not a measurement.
{"formula": "Zn3Ga3Al", "space_group": "R-3", "property": "relaxed structure and formation energy", "method": {"name": "r²SCAN", "program": "dft", "known_error": "On alloys and other crystals with few anions or none in our tests, it missed measured formation enthalpies by 0.05 eV per atom and volumes by 1.5% on average. Its competing phases and elements may have used any of our builds. Put on one zero, their energies agreed within 0.13 meV per atom in nine of ten, but about one magnetic run in fifty ended in another state."}, "notes": ["The hull is built from a list of measured and predicted phases of these elements, in the same method. Most of those were relaxed by a learned potential and then loosely by DFT, which in a few left the potential's cell as it was.", "The states at the Fermi level are averaged over about 0.1 eV.", "The formation energy is relative to hcp Zn, α-Ga and fcc Al.", "Our list of phases has no other structure of this formula, so none was compared."], "structure": {"cell": {"a": 7.428, "c": 13.984}, "sites": [["Zn", "18f", 0.0565, 0.2352, 0.4166], ["Ga", "18f", 0.0379, 0.2374, 0.9152], ["Al", "6c", 0, 0, 0.2529]], "relaxed_in": "r²SCAN", "before_relaxation": {"source": "a calculated one from the Alexandria database", "space_group": "R-3", "cell": {"a": 7.366, "c": 15.134}, "sites": [["Zn", "18f", 0.0514, 0.2353, 0.4171], ["Ga", "18f", 0.0446, 0.2399, 0.9137], ["Al", "6c", 0, 0, 0.2581]]}}, "values": {"formation_energy_eV_per_atom": 0.094, "energy_above_hull_meV_per_atom": 94, "cohesive_energy_eV_per_atom": 2.27, "band_gap_eV": 0.0, "states_at_fermi_level_per_eV_per_atom": 0.33, "unenhanced_sommerfeld_coefficient_mJ_per_K2_per_mol_of_atoms": 0.77, "density_g_per_cm3": 6.45, "volume_Å3_per_atom": 15.91, "magnetic_order": "none", "dimensions_of_bonding": 3, "is_polar": false, "nearest_neighbours_Å": {"Zn–Ga": 2.69, "Zn–Al": 2.78}, "neighbours": {"Zn": "5 Ga at 2.69 to 2.94 Å, 5 Zn (2 at 2.74, 1 at 2.80 and 2 at 2.82 Å) and 2 Al at 2.78 and 2.81 Å [cuboctahedron]", "Ga": "5 Zn at 2.69 to 2.94 Å, 2 Al at 2.83 and 2.87 Å and 5 Ga (2 at 2.84, 1 at 2.86 and 2 at 2.89 Å) [cuboctahedron]", "Al": "6 Zn (3 at 2.78 and 3 at 2.81 Å) and 6 Ga (3 at 2.83 and 3 at 2.87 Å) [cuboctahedron]"}, "lowest_mixture_of_other_formulas": [{"formula": "Ga", "share_of_atoms": 0.429}, {"formula": "Zn", "share_of_atoms": 0.429}, {"formula": "Al", "share_of_atoms": 0.143}], "energy_above_that_mixture_meV_per_atom": 94}, "notes_on_the_results": {"notes": ["DFT reaches this structure both by itself and after a learned potential has taken the relaxation's first steps. No distortion of lower symmetry was looked for, except any that an order of spins or orbitals brings, so the crystal may be unstable against one.", "No lower state came from starting with parallel spins."]}, "run_times": {"relaxation_and_ground_state": ["The learned potential PET-MAD, first guess at the structure, which DFT may not use (14 atoms): 12 s on 4 vCPUs (AMD EPYC).", "r²SCAN single point, 3 runs (14 atoms): from 11 s (162 k-points, light settings) to 17 s (50 k-points, spin-polarised) on 4 vCPUs (AMD EPYC), summing to 44 s.", "r²SCAN single point, 3 runs (14 atoms): from 7 s (162 k-points, spin-polarised, light settings) to 10 s (500 k-points) on 16 vCPUs (AMD EPYC), summing to 26 s.", "r²SCAN relaxation, 3 runs (14 atoms): from 8 s (4×4×4 k-mesh, 5 steps) to 39 s (500 k-points, 10 steps) on 16 vCPUs (AMD EPYC), summing to 64 s.", "r²SCAN single point with band energies (14 atoms, 6×6×6 k-mesh, bands at 220 k-points): 16 s on 16 vCPUs (AMD EPYC).", "Together these used 32 vCPU-minutes."]}}